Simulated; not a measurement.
{"property": "hyperfine couplings of a paramagnetic defect, as ESR and ENDOR would see them", "host": "germanium", "formula": "Ge", "defect": "Re on a site of Ge", "symbol": "Re_Ge", "charge": 0, "spin_S": "1/2", "method": "HSE06 in the plane-wave PAW program VASP 6.6.1 (a patched build), in a supercell at a fixed spin. The starting structure and the spin came from an earlier search over sites, shapes and spins, in r²SCAN and HSE06 in our DFT code.", "no_result": "Its calculation didn't finish. So it has no couplings here, which says nothing of the real defect's.", "run_times": ["an HSE06 relaxation and hyperfine couplings in VASP, with no result as it passed its time limit: 60,004 s on 32 vCPUs (AMD EPYC)."]}